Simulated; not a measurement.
{"formula": "Ba2PuO5(OH)", "space_group": "P1", "property": "relaxed structure and formation energy", "method": {"name": "r²SCAN+U (U = 1 eV on Pu)", "program": "dft", "known_error": "On 18 oxides and halides of Np and Pu in our tests, each left out of the fit of its elements' energies, it missed measured formation enthalpies by 0.04 eV per atom on average, but, partly against estimated enthalpies, it put some halides 0.05 to 0.27 too low."}, "notes": ["A learned potential took the relaxation's first steps, and DFT finished it. No distortion of lower symmetry was looked for, except any that an order of spins or orbitals brings, so the crystal may be unstable against one.", "The values with spin–orbit coupling rest on a further run, with no atom moved and the spins started along c. All the others leave it out.", "The hull is built from a list of measured and predicted phases of these elements, in the same method. Most of those were relaxed by a learned potential and then loosely by DFT, which in a few left the potential's cell as it was.", "The energies of the metals with a U, and of O₂, F₂ and Cl₂, each have a shift that is fitted to measured formation enthalpies.", "The density takes Pu's mass number as 244.", "A label such as Ba1 counts that element's sites, in the structure's order.", "The formation energy is relative to bcc Ba, Pu's fitted energy, O₂'s fitted energy and H₂ molecules.", "Our list of phases has no other structure of this formula, so none was compared.", "The moments on plutonium are the spins alone, without the orbital moment, which opposes the spin and is usually as large or larger. The real moments on plutonium, and their order, may be quite different, or they may vanish.", "Plutonium has no stable isotope, so this crystal is radioactive.", "Its gap is called direct or indirect in the zone of the magnetic cell, which is twice as large as the crystal's primitive cell and folds its bands.", "The formation energy isn't corrected for spin–orbit coupling.", "In our tests on NpO₂ and PuO₂, the gap in r²SCAN+U was 0.9 to 1.4 eV too narrow (against the measured gaps in McCleskey et al., J. Appl. Phys. 113, 013515, 2013).", "With spin–orbit coupling a gap in r²SCAN+U is usually too narrow, so it needn't be nearer the real one than the gap without.", "r²SCAN+U can choose the wrong magnetic order, or give one to a crystal that really has none."], "caution": "Some of these results are doubtful; see the notes after them.", "structure": {"cell": {"a": 5.687, "b": 5.943, "c": 6.334, "alpha": 92.02, "beta": 118.32, "gamma": 116.18}, "sites": [["Ba", "1a", 0, 0, 0], ["Ba", "1a", -0.0018, 0.5396, 0.4774], ["Pu", "1a", 0.4978, 0.2681, 0.7342], ["O", "1a", 0.0127, 0.5301, 0.0656], ["O", "1a", 0.0517, 0.0431, 0.4336], ["O", "1a", 0.389, 0.4239, 0.9203], ["O", "1a", 0.4324, 0.9849, 0.8879], ["O", "1a", 0.5706, 0.5535, 0.5867], ["O", "1a", 0.6288, 0.1273, 0.5682], ["H", "1a", 0.1906, 0.5666, 0.0557]], "relaxed_in": "r²SCAN+U (U = 1 eV on Pu)", "before_relaxation": {"source": "a calculated one from the Alexandria database", "space_group": "P1", "cell": {"a": 5.7, "b": 6.059, "c": 6.437, "alpha": 92.68, "beta": 116.03, "gamma": 115.49}, "sites": [["Ba", "1a", 0, 0, 0], ["Ba", "1a", 0.0307, 0.5607, 0.4966], ["Pu", "1a", 0.5117, 0.278, 0.7431], ["O", "1a", 0.0032, 0.5296, 0.0703], ["O", "1a", 0.0953, 0.0603, 0.4444], ["O", "1a", 0.3715, 0.4184, 0.9132], ["O", "1a", 0.4346, 0.9896, 0.8865], ["O", "1a", 0.5969, 0.5691, 0.6066], ["O", "1a", 0.6791, 0.1555, 0.598], ["H", "1a", 0.1678, 0.5484, 0.0444]]}}, "values": {"formation_energy_eV_per_atom": -2.575, "energy_above_hull_meV_per_atom": 50, "band_gap_eV": 2.14, "gap_is_direct": false, "least_direct_gap_eV": 2.15, "density_g_per_cm3": 6.36, "volume_Å3_per_atom": 16.08, "magnetic_order": "antiferromagnetic", "kind_of_order_is_decided_in_this_method": false, "net_moment_μB_per_formula_unit": 0.0, "band_gap_with_spin_orbit_eV": 1.77, "dimensions_of_bonding": 3, "is_polar": true, "nearest_neighbours_Å": {"O–H": 0.97, "Pu–O": 1.9, "Ba–O": 2.61}, "neighbours": {"Ba1": "10 O at 2.61 to 3.43 Å [2 more O at 3.67 to 3.74 Å]", "Ba2": "9 O at 2.65 to 3.32 Å [1 more O at 3.50 Å]", "Pu": "6 O (5 at 1.90 to 2.02 and 1 at 2.31 Å) [PuO₆ octahedron, uneven bonds, angles 87 to 94°]", "O1": "1 H at 0.97 Å, 1 Pu at 2.31 Å and 3 Ba (1 at 2.65, 1 at 2.86 and 1 at 3.13 Å)", "O2 and O3": "1 Pu at 1.94 to 2.02 Å and 3 Ba at 2.61 to 3.32 Å", "O4 and O5": "1 Pu at 1.94 to 1.96 Å and 3 Ba at 2.74 to 2.95 Å", "O6": "1 Pu at 1.90 Å and 3 Ba (1 at 2.73, 1 at 2.93 and 1 at 3.39 Å)", "H": "1 O at 0.97 Å, facing 1 O at 2.11 Å (O–H···O 148°)"}, "shortest_distances_of_other_pairs_Å": {"Ba–Pu": 3.63}, "lowest_mixture_of_other_formulas": [{"formula": "BaPuO4", "space_group": "Pbcm", "share_of_atoms": 0.6, "formation_energy_eV_per_atom": -2.996, "structure_is_by_analogy": true}, {"formula": "Ba(OH)2", "space_group": "P2_1/c", "share_of_atoms": 0.25, "formation_energy_eV_per_atom": -1.998, "structure_is_from": "the Materials Project"}, {"formula": "BaO2", "space_group": "I4/mmm", "share_of_atoms": 0.15, "formation_energy_eV_per_atom": -2.186, "structure_is_from": "the Materials Project"}], "energy_above_that_mixture_meV_per_atom": 50}, "notes_on_the_results": {"notes": ["The lowest orders that were compared lie within 1 meV per magnetic atom of each other, so in this method the crystal would order only below about 10 K, if at all, unless other pairs of spins couple more strongly.", "Through its 10 O, Ba1 shares faces with 2 Ba and 2 Pu, edges with 4 Ba and 2 Pu, and corners with 8 Ba. Through its 9 O, Ba2 shares faces with 2 Ba and 1 Pu, edges with 4 Ba and 3 Pu, and corners with 6 Ba. Through its 6 O, Pu shares faces with 3 Ba, and edges with 5 Ba.", "The magnetic order is undecided, since the lowest states are too close to rank with confidence.", "The gap depends on the order: in r²SCAN+U and on the same k-points, another state, with a net moment of 1.0 μB per formula unit, has a gap that is 0.09 eV narrower.", "Occupations of the f shells' natural orbitals, out of 1 for each spin, with U = 1 eV on Pu: Pu, majority 0.99, 0.58, 0.56, 0.39, 0.24, 0.22, 0.21 and minority 0.45, 0.42, 0.26, 0.21, 0.20, 0.19, 0.00. These 5f orbitals are found without spin–orbit coupling, which would mix them, so the real states are combinations of them.", "The electrons with a U may settle in several states, and this is the lowest that a search found in this cell."]}, "run_times": {"relaxation_and_ground_state": ["The learned potential PET-OMat, first guess at the structure, which DFT may not use (10 atoms): 12 s on 4 vCPUs (AMD EPYC).", "r²SCAN+U single point, 10 runs: from 24 s (10 atoms, 60 k-points, light settings) to 92 s (10 atoms, 60 k-points, spin-polarised) on 4 vCPUs (Intel Xeon), summing to 9.8 min.", "r²SCAN+U single point, 11 runs (spin-polarised): from 16 s (20 atoms, 32 k-points, light settings) to 3.4 min (20 atoms, 126 k-points) on 16 vCPUs, summing to 9.3 min.", "r²SCAN+U search for the lowest filling of the orbitals, 2 runs (spin-polarised, light settings): 29 s (10 atoms, 3×3×3 k-mesh) and 61 s (20 atoms, 12 k-points) on 4 vCPUs (Intel Xeon).", "r²SCAN+U relaxation (10 atoms, 60 k-points, spin-polarised, 15 steps): 2.1 min on 16 vCPUs (AMD EPYC).", "r²SCAN+U single point with band energies, 3 runs (20 atoms, spin-polarised): from 27 s (18 k-points, bands at 13 k-points) to 5.1 min (126 k-points, bands at 145 k-points) on 16 vCPUs, summing to 7.0 min.", "r²SCAN+U+SOC single point with band energies, 2 runs (20 atoms, 18 k-points): 4.3 min (bands at 13 k-points) and 51 min (with a search for the band edges over many further k-points) on 16 vCPUs (Intel Xeon).", "Together these used 21 vCPU-hours."]}}